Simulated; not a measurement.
{"formula": "Ba2CdSe3", "space_group": "Pnma", "property": "electronic permittivity and Born charges", "method": {"name": "HSE06 perturbation theory, with the ions held, on the structure from r²SCAN+rVV10", "program": "dft", "known_error": "In our tests of HSE06 on 19 crystals without moments, the electronic permittivity was typically 2% from the measured one, and at worst 35% too low."}, "notes": ["The indices and the reflectance, at normal incidence, hold well below the gap and above the vibrations, and the polarisability is by Clausius and Mossotti's relation. A single permittivity is a mean over directions, and the single index and the reflectance follow from the mean electronic permittivity. The principal indices are listed lowest first, and the birefringence is their spread.", "Tensors have x along a and y in the plane of a and b, and a Born tensor is that of the atom at its site's listed position, with a row for each direction of the field. An element's sites are numbered in the structure's order.", "The structure's stability wasn't tested in HSE06.", "The remaining notes are on the crystal's structure and ground state.", "The gap in r²SCAN+rVV10 is typically 20 to 30% too narrow, by our tests."], "caution": "Some of these results are doubtful; see the notes after them.", "values": {"electronic_permittivity": 5.47, "refractive_index": 2.34, "principal_refractive_indices": [2.328, 2.328, 2.358], "birefringence": 0.03, "reflectance_below_the_gap": 0.161, "electronic_polarisability_Å3_per_formula_unit": 26.6, "electronic_permittivity_tensor": [[5.42, 0, 0], [0, 5.56, 0], [0, 0, 5.42]], "born_charges_e": [{"site": "Ba1", "mean": 2.54, "tensor": [[2.51, 0, -0.31], [0, 2.86, 0], [-0.43, 0, 2.26]]}, {"site": "Ba2", "mean": 2.75, "tensor": [[2.9, 0, -0.04], [0, 2.36, 0], [-0.11, 0, 3.0]]}, {"site": "Cd", "mean": 2.01, "tensor": [[1.83, 0, 0], [0, 2.32, 0], [-0.04, 0, 1.88]]}, {"site": "Se1", "mean": -2.45, "tensor": [[-2.23, 0, -0.19], [0, -3.1, 0], [-0.14, 0, -2.01]]}, {"site": "Se2", "mean": -2.43, "tensor": [[-2.34, 0, 0.03], [0, -2.24, 0], [-0.07, 0, -2.72]]}, {"site": "Se3", "mean": -2.43, "tensor": [[-2.67, 0, 0.06], [0, -2.19, 0], [0.08, 0, -2.41]]}]}, "structure": {"cell": {"a": 9.241, "b": 4.5, "c": 17.914}, "sites": [["Ba", "4c", 0.0763, 0.25, 0.2143], ["Ba", "4c", 0.2405, 0.25, 0.9595], ["Cd", "4c", 0.1251, 0.25, 0.6332], ["Se", "4c", 0.0137, 0.25, 0.4039], ["Se", "4c", 0.1889, 0.25, 0.7772], ["Se", "4c", 0.3835, 0.25, 0.5718]], "relaxed_in": "r²SCAN+rVV10", "starting_structure": "a measured one from the Crystallography Open Database"}, "ground_state": {"method": "r²SCAN+rVV10", "program": "dft", "energy_above_hull_meV_per_atom": 0, "magnetic_order": "none"}, "notes_on_the_results": {"notes": ["Those differ slightly, which adds to the error of any difference between the runs, and can by itself fail a check.", "The field's k-mesh was a little too coarse. So HSE06's response is corrected by two thirds of the change that r²SCAN shows from that mesh to a converged one, since HSE06's electronic permittivity changed by about that share in our tests. Uncorrected, the mean electronic permittivity is 5.38."]}, "run_times": {"this_property": ["HSE06 single point (24 atoms, 8 k-points): 67 s on 16 vCPUs (Intel Xeon).", "HSE06 DFPT permittivity and Born charges with their ground state (24 atoms, 8 k-points): 37 min on 32 vCPUs (Intel Xeon).", "r²SCAN DFPT permittivity and Born charges with their ground state (24 atoms, 8 k-points): 6.5 min on 16 vCPUs (Intel Xeon).", "r²SCAN DFPT permittivity and Born charges with their ground state (24 atoms, 30 k-points, further k-points of its own for the field's response): 9 s on one H100 GPU.", "Together these used 22 vCPU-hours and 9 s of an H100."]}}